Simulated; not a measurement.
{"material": "amorphous Ge₁₀Te₉₀", "family": "selector and phase-change alloys", "design": {"base": "Te", "second": "Ge", "second_percent": 10, "third": null, "third_percent": 0, "fourth": null, "fourth_percent": 0}, "nominal_atomic_percent": {"Ge": 10.0, "Te": 90.0}, "method": "One cell of this glass, which learned potentials quenched from the melt and DFT then relaxed. One cell's values scatter about the glass's. The melts were cooled under a load, which was chosen to bring six trial glasses near their measured densities. So fast a quench leaves more disorder than a real glass has, and the composition may really crystallise or unmix. The cells were relaxed in r²SCAN+rVV10 at one k-point, without spin, first by VASP and then more tightly by our DFT code, which moved this cell's atoms by up to 1.10 Å. The density, the neighbours, the spectrum and HSE06's levels are our DFT code's, of the cells as it left them. The moduli, the formation energy and any dielectric constant are VASP's, of the cells as VASP had left them. A cell counts as relaxed if no force is over 0.15 eV/Å. A learned potential proposes how the ions follow a strain or a field, and directions in which it slides are pinned. That can leave one cell's modulus a fifth too high. The moduli are Voigt's averages, an upper bound. Neighbours are counted within 0.4 Å of the sum of their covalent radii but not across four-membered rings, and their means are over the atoms. The mean bond length averages each kind of bond's median. The formation energy is from the elements' crystals and molecules, whose runs had their own cutoff and k-meshes, with no correction. The electrons' responses are plain r²SCAN's. The spectrum is our DFT code's, of independent electrons on a 2×2×2 mesh, with the empty bands raised by HSE06's shift. Tauc's line is fitted where α is 100,000 to 400,000 per cm. The index is at 1550 nm, from that spectrum alone. The index leaves out the defects' absorption, below the Tauc gap or under 0.25 eV in r²SCAN. A nearly gapless cell's index can be a fifth from the others'. In plain r²SCAN this cell's gap is 0.64 eV at Γ, but 0.49 eV on the spectrum's mesh, so a gap at Γ overstates its band gap.", "check_against_measurements": {"summary": "Against measurements on chalcogenide films and glasses, this method's mean error, and its root-mean-square error in a change, were: density 3% low and 4% (32 cases, and 1 with no value); Young's modulus 14% low and 20% (32 cases); index 7% high and 11% (18 cases); dielectric constant κ 4% high and 24% (8 cases, and 2 with no value); Tauc gap 22% low and 29% (27 cases). Over amorphous materials of all sorts, they were 1% high and 2% for 50 bond lengths, and 1% high and 13% for 53 coordination numbers. Between like materials the Tauc gap did no better than predicting no change. There were too few cases to judge dielectric constant κ. No formation energy or thermal conductivity was compared. The check didn't have our DFT code's relaxation, spectra and levels, so the errors with those are untested.", "properties": {"density": {"bar": "met", "least_change_taken_as_resolved": "10%"}, "Young's modulus": {"bar": "missed, with an error in a change of 20%, against a bar of 13% and 44% for predicting no change", "least_change_taken_as_resolved": "22%"}, "refractive index": {"bar": "missed, with an error in a change of 11%, against a bar of 3.5% and 22% for predicting no change", "least_change_taken_as_resolved": "13%"}, "mean bond length": {"bar": "missed, with an error in a change of 2.7% among films, against a bar of 2% and 22% for predicting no change", "least_change_taken_as_resolved": "4%"}, "mean coordination number": {"bar": "missed, with an error in a change of 13% (15% among films), against a bar of 10% and 69% for predicting no change", "least_change_taken_as_resolved": "17%"}}, "failed": {"Tauc gap, between like materials": "an error in a change of 29%, against a bar of 9% and 24% for predicting no change"}}, "atoms_in_the_cell": {"Ge": 10, "Te": 90}, "density_g_per_cm3": 5.499, "youngs_modulus_gpa": null, "mean_coordination": 2.36, "mean_bond_length_angstrom": 2.758, "formation_energy_ev_per_atom": 0.111, "refractive_index": 4.587, "tauc_gap_ev": 0.645, "bulk_modulus_gpa": null, "shear_modulus_gpa": null, "hse06_gap_between_levels_at_gamma_ev": 0.94, "failures": ["It gave no response to a field. The electrons didn't reach self-consistency."], "structure_from_the_learned_potential": {"cubic_cell_side_angstrom": 15.17, "positions_angstrom": {"Ge": [[7.441, 2.022, 6.544], [2.391, 7.268, 9.559], [8.082, 2.639, 2.56], [12.236, 1.048, 7.021], [6.001, 11.766, 12.411], [11.231, 7.244, 1.469], [1.894, 6.565, 5.709], [4.356, 11.102, 3.55], [4.554, 7.911, 1.077], [1.32, 12.88, 5.439]], "Te": [[10.889, 1.912, 11.321], [9.581, 4.577, 3.76], [7.063, 2.284, 10.541], [3.934, 7.521, 7.248], [10.18, 0.907, 8.755], [10.162, 13.749, 0.811], [13.642, 5.2, 10.866], [14.124, 12.788, 14.616], [9.438, 12.51, 13.607], [12.262, 11.93, 11.57], [11.549, 7.193, 8.436], [1.49, 1.372, 13.82], [8.685, 14.88, 6.069], [14.224, 2.178, 8.179], [11.121, 10.737, 5.725], [5.043, 13.605, 3.31], [3.539, 4.51, 2.699], [3.601, 10.847, 12.723], [13.172, 4.62, 6.365], [6.729, 4.838, 0.925], [11.917, 2.518, 4.919], [2.706, 13.498, 12.741], [7.301, 7.586, 8.92], [6.788, 0.28, 12.581], [1.67, 9.832, 9.914], [10.928, 4.663, 11.049], [2.695, 10.592, 5.593], [2.551, 6.154, 0.419], [12.151, 9.94, 1.973], [8.817, 5.018, 14.209], [3.43, 10.355, 1.246], [3.898, 13.838, 0.711], [1.987, 4.126, 10.77], [1.227, 8.505, 3.971], [9.1, 3.699, 7.703], [7.819, 11.01, 7.352], [9.9, 11.768, 2.869], [2.108, 3.677, 7.998], [14.463, 15.156, 10.182], [5.211, 4.895, 11.372], [6.109, 2.609, 4.443], [11.754, 11.517, 8.843], [14.819, 6.233, 2.914], [9.812, 0.486, 3.694], [6.444, 9.68, 4.173], [6.109, 13.588, 10.558], [13.012, 9.123, 12.258], [5.525, 2.794, 14.535], [9.066, 12.248, 9.524], [0.211, 10.25, 14.011], [12.489, 0.226, 14.219], [6.784, 13.014, 14.606], [12.602, 13.978, 5.683], [3.076, 14.681, 6.343], [7.617, 5.913, 6.645], [10.376, 2.793, 14.859], [1.644, 7.139, 12.851], [12.572, 6.654, 4.461], [7.67, 9.883, 11.864], [4.372, 11.51, 8.702], [0.045, 6.862, 7.63], [10.057, 8.188, 6.348], [4.623, 4.75, 7.426], [5.537, 1.569, 8.323], [3.842, 1.56, 1.259], [14.443, 8.362, 0.822], [4.264, 7.568, 11.637], [6.476, 8.402, 14.126], [1.346, 0.947, 3.488], [13.808, 6.413, 13.41], [14.439, 1.017, 1.389], [14.136, 1.722, 12.44], [14.973, 9.625, 7.778], [5.907, 12.963, 6.771], [12.018, 4.049, 1.551], [3.027, 1.609, 11.539], [14.597, 13.038, 7.347], [1.562, 3.559, 4.438], [10.419, 9.095, 14.684], [13.672, 10.046, 4.669], [10.621, 8.158, 10.875], [2.558, 13.644, 8.872], [14.543, 3.644, 0.22], [5.049, 7.287, 3.667], [7.754, 5.99, 11.093], [0.945, 12.817, 2.824], [13.451, 13.256, 2.28], [15.132, 12.764, 11.768], [8.081, 9.733, 0.935], [8.774, 7.049, 2.632]]}}, "structure_relaxed_by_dft": {"cubic_cell_side_angstrom": 15.449, "positions_angstrom": {"Ge": [[7.597, 2.274, 6.688], [2.303, 7.319, 9.797], [8.252, 3.412, 3.279], [12.546, 0.956, 7.118], [6.569, 12.415, 12.351], [10.842, 7.534, 1.119], [1.823, 7.045, 5.901], [4.84, 11.292, 3.748], [4.348, 7.831, 1.415], [1.574, 13.11, 5.554]], "Te": [[11.209, 1.09, 11.213], [10.081, 5.173, 3.961], [7.154, 2.695, 10.604], [3.895, 7.647, 7.556], [10.29, 0.7, 8.58], [10.77, 14.031, 0.856], [13.457, 4.739, 10.914], [14.809, 12.699, 15.008], [10.063, 13.09, 13.828], [12.765, 11.874, 11.851], [11.782, 6.951, 8.778], [1.647, 1.179, 14.007], [8.726, 0.135, 5.682], [14.512, 1.893, 8.477], [11.246, 10.764, 5.832], [5.203, 13.831, 3.533], [3.21, 4.492, 2.963], [4.309, 11.22, 12.727], [13.361, 4.748, 6.29], [6.886, 4.51, 1.283], [12.118, 2.571, 5.079], [3.036, 13.626, 13.177], [7.601, 7.858, 9.323], [7.294, 0.586, 12.513], [1.529, 9.808, 10.352], [10.898, 3.776, 11.468], [3.043, 10.824, 5.764], [2.319, 6.594, 0.317], [11.58, 10.235, 1.597], [8.923, 4.695, 14.795], [4.083, 10.474, 1.382], [4.233, 13.89, 0.488], [1.98, 4.114, 11.167], [1.368, 9.127, 4.277], [9.249, 3.972, 7.836], [7.798, 11.483, 6.648], [9.592, 12.047, 2.433], [1.966, 3.872, 8.419], [15.02, 15.111, 10.214], [5.183, 5.246, 11.699], [6.159, 3.326, 4.825], [11.825, 11.839, 9.247], [14.922, 6.711, 2.793], [9.213, 0.999, 3.006], [6.96, 9.936, 4.428], [6.109, 14.221, 10.528], [13.307, 8.751, 12.374], [6.39, 2.219, 14.832], [9.343, 13.028, 9.702], [0.542, 10.1, 0.575], [13.216, 15.213, 14.319], [7.388, 13.545, 14.584], [13.264, 14.606, 5.32], [2.759, 14.793, 7.184], [7.57, 6.08, 7.123], [10.551, 2.669, 0.286], [1.991, 8.676, 13.896], [12.843, 7.244, 4.691], [8.36, 10.857, 11.316], [4.948, 11.788, 9.143], [15.341, 7.067, 7.776], [10.384, 8.281, 6.712], [4.516, 4.842, 7.783], [5.661, 1.802, 8.469], [4.106, 1.193, 0.66], [13.899, 8.231, 0.583], [4.114, 7.839, 11.78], [6.076, 7.537, 14.92], [1.327, 1.905, 3.345], [13.94, 6.062, 13.256], [14.908, 1.056, 1.381], [14.594, 1.308, 12.466], [14.985, 9.71, 8.339], [5.572, 13.232, 6.68], [12.476, 4.236, 1.533], [3.189, 1.667, 11.778], [14.655, 12.579, 6.605], [1.03, 4.516, 4.777], [9.815, 8.959, 14.5], [13.236, 10.162, 3.996], [10.926, 8.125, 11.155], [2.307, 12.732, 9.102], [14.672, 3.519, 15.44], [4.828, 6.747, 3.715], [7.75, 6.338, 11.578], [1.639, 13.645, 3.008], [14.383, 13.278, 2.447], [0.056, 12.672, 12.136], [7.458, 9.837, 0.19], [8.778, 7.32, 2.767]]}}, "structure_as_vasp_had_left_it": {"cubic_cell_side_angstrom": 15.429, "positions_angstrom": {"Ge": [[7.482, 2.045, 6.668], [2.326, 7.39, 9.568], [8.416, 3.085, 2.935], [12.44, 0.992, 6.943], [6.33, 12.268, 12.424], [11.185, 7.589, 1.457], [1.946, 7.023, 5.746], [4.697, 11.318, 3.936], [4.527, 7.923, 1.363], [1.534, 13.231, 5.651]], "Te": [[11.144, 1.35, 11.238], [9.984, 5.018, 4.042], [7.095, 2.57, 10.622], [3.983, 7.799, 7.415], [10.313, 0.714, 8.621], [10.547, 14.089, 0.87], [13.547, 4.849, 10.799], [14.703, 12.76, 15.241], [9.869, 13.03, 13.879], [12.468, 12.099, 11.82], [11.768, 7.103, 8.5], [1.514, 1.38, 14.057], [8.447, 15.098, 5.925], [14.497, 2.083, 7.999], [11.005, 10.787, 5.955], [4.955, 13.862, 3.489], [3.549, 4.518, 2.917], [3.987, 11.272, 12.888], [13.808, 4.382, 6.079], [6.828, 4.619, 1.157], [12.032, 2.49, 4.802], [2.875, 13.822, 13.148], [7.614, 7.687, 9.221], [7.059, 0.483, 12.571], [1.492, 9.902, 10.251], [10.919, 4.072, 11.298], [2.787, 10.845, 5.81], [2.77, 6.364, 0.13], [12.027, 10.294, 2.055], [8.859, 4.684, 14.663], [4.183, 10.518, 1.49], [4.022, 13.931, 0.448], [2.018, 4.324, 11.09], [1.322, 9.031, 4.055], [9.248, 3.596, 7.835], [7.716, 11.169, 7.023], [9.869, 12.005, 2.625], [1.972, 3.979, 8.346], [14.878, 15.233, 10.373], [5.211, 5.161, 11.604], [6.288, 2.999, 4.589], [11.712, 11.61, 9.157], [0.071, 6.657, 2.535], [9.784, 0.659, 3.749], [6.802, 9.928, 4.578], [6.078, 14.079, 10.557], [13.106, 8.772, 12.293], [6.177, 2.325, 14.862], [9.133, 12.586, 9.719], [0.665, 10.374, 0.225], [12.969, 0.002, 14.337], [7.175, 13.429, 14.639], [12.769, 14.152, 5.662], [3.007, 14.828, 7.171], [7.601, 5.861, 7.06], [10.355, 2.588, 0.193], [2.164, 7.953, 13.328], [13.088, 6.432, 3.977], [8.114, 10.58, 11.506], [4.862, 11.636, 9.032], [15.415, 7.089, 7.656], [10.252, 8.164, 6.45], [4.573, 4.957, 7.657], [5.498, 1.886, 8.47], [3.96, 1.25, 0.794], [14.233, 8.304, 0.493], [4.338, 7.888, 11.596], [6.366, 7.819, 14.905], [1.202, 1.788, 3.415], [13.913, 6.19, 13.181], [14.664, 1.2, 1.341], [14.422, 1.571, 12.575], [15.054, 9.767, 8.118], [5.635, 13.23, 6.817], [12.126, 4.383, 1.628], [3.05, 1.806, 11.796], [14.788, 13.121, 7.221], [1.2, 4.368, 4.65], [10.267, 9.073, 14.738], [13.389, 10.389, 4.616], [10.793, 8.055, 10.961], [2.297, 12.854, 9.174], [14.468, 3.785, 0.113], [4.959, 6.815, 3.708], [7.786, 6.252, 11.556], [1.619, 13.766, 3.076], [14.258, 13.583, 2.443], [15.138, 12.842, 11.788], [7.936, 9.833, 0.609], [8.847, 7.246, 2.752]]}}, "notes_on_the_results": {"why_null": "Values of youngs_modulus_gpa, bulk_modulus_gpa and shear_modulus_gpa that aren't known to be sound are left out."}, "run_times": ["melt and quench on a learned NEP in LAMMPS, and an anneal on PET-MAD-S 1.6, 6 runs (100 atoms): 616 to 1,425 s each on 4 vCPUs (AMD EPYC, Intel Xeon).", "r²SCAN+rVV10 relaxation in our DFT code, 6 runs (100 atoms): 222 to 1,266 s each on 8 vCPUs (Intel Xeon).", "r²SCAN optical spectrum and HSE06 levels in our DFT code, 6 runs (100 atoms): 163 to 391 s each on 16 vCPUs (AMD EPYC, Intel Xeon)."]}